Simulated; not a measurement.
{"formula": "BaGa2Se4", "space_group": "Cccm", "property": "point defect", "of": {"defect": "Se vacancy", "site": ["Se", "8l", 0.2405, 0.9131, 0]}, "method": {"name": "HSE06 supercell at one k-point, with the atoms held where r²SCAN+rVV10 left them after a search in PBEsol, and corrected for its size", "program": "VASP 6.6.1, with our DFT code for the band gap and the permittivities, and pydefect 0.10.1 for the correction", "known_error": "Seven anion vacancies' levels were 0.5 eV from measured ones on average."}, "notes": ["Charges from +2 to −2 were calculated, in a supercell of 56 atoms whose images lie 12.5 Å apart. There, at one mean-value k-point, away from Γ, VASP relaxed 15 defect structures with PBEsol, and then, with r²SCAN+rVV10, the best at each charge that the defect held. A relaxation stops, often at its first step in the second functional, once it is predicted to gain under 4 meV more in the first or 8 meV in the second, and that gain is counted. One that runs out of steps may have up to 50 meV left. The size correction (after Kumagai and Oba) uses a static permittivity of 8.0 to 10.9 by axis. Of two sites it is on the one that is lowest at a charge of +2, by 0.15 eV in PBEsol. Its other charges were started only there, and on another site its levels may differ.", "Only the nearest neighbours are listed, so longer bonds may be left out.", "The remaining notes are on the crystal's structure and ground state.", "The gap in r²SCAN+rVV10 is typically 20 to 30% too narrow, by our tests."], "caution": "Some of these results are doubtful; see the notes after them.", "structure": {"cell": {"a": 6.269, "b": 11.285, "c": 11.334}, "sites": [["Ba", "4a", 0, 0, 0.25], ["Ga", "8l", 0.0007, 0.2573, 0], ["Se", "8k", 0.25, 0.25, 0.163], ["Se", "8l", 0.2405, 0.9131, 0]], "relaxed_in": "r²SCAN+rVV10", "starting_structure": "a calculated one from the Materials Project"}, "values": {"host_band_gap_eV": 2.81, "stable_charges": [2, 1, 0, -1, -2], "transition_levels": [{"charges": "+2/+1", "above_valence_band_eV": 1.08, "below_conduction_band_eV": 1.73}, {"charges": "+1/0", "above_valence_band_eV": 1.2, "below_conduction_band_eV": 1.61}, {"charges": "0/-1", "above_valence_band_eV": 2.8, "below_conduction_band_eV": 0.01}, {"charges": "-1/-2", "above_valence_band_eV": 2.81, "below_conduction_band_eV": 0.0}]}, "ground_state": {"method": "r²SCAN+rVV10", "program": "our DFT code", "energy_above_hull_meV_per_atom": 0, "magnetic_order": "none"}, "notes_on_the_results": {"notes": ["VASP then ran HSE06 on five of the defect's structures and on the perfect cell, with the atoms held. Those are the states that were stable in r²SCAN or might become so, and the hybrid hasn't tested any other charge. The valence-band top is the perfect cell's highest level, moved by r²SCAN's step from its k-point to the true top, and the gap of 2.8 eV is HSE06's by our DFT code.", "As the Fermi level rises through the gap, the defect's charge goes from +2 to +1, then 0, then −1, then −2. (+2/+1) lies 1.08 eV above the valence-band top and 1.73 eV below the conduction-band bottom. (+1/0) lies 1.20 eV above the valence-band top and 1.61 eV below the conduction-band bottom. (0/−1) lies 2.80 eV above the valence-band top and 0.01 eV below the conduction-band bottom. (−1/−2) lies 2.81 eV above the valence-band top and 0.00 eV below the conduction-band bottom.", "Counting from the valence-band top, the study from r²SCAN+rVV10's energies, in the same gap, has (+2/+1) at 0.89 eV; (+1/0) at 1.10 eV; (0/−1) at 2.62 eV; (−1/−2) at 2.74 eV.", "At a charge of +2, one Ga atom nearby moves 1.3 Å away from the site, and then has 4 Se at 2.37 to 2.65 Å. At a charge of +1, with one unpaired electron and 50% of the atoms' spin on one Ga, one Ga atom nearby moves 1.2 Å away from the site, and then has 4 Se at 2.33 to 2.72 Å. At a charge of 0, its 2 nearest Ga (at first 2.40 to 2.45 Å away) move about 0.2 Å inwards. At a charge of −1, with one unpaired electron and 51% of the atoms' spin on two Ga, its 2 nearest Ga (at first 2.40 to 2.45 Å away) move about 0.35 Å inwards. At a charge of −2, its 2 nearest Ga (at first 2.40 to 2.45 Å away) move about 0.5 Å inwards.", "That near the conduction-band bottom, and at so high a charge, (−1/−2) may not lie in the gap at all, given the error of the correction for the cell's size.", "The charges +1 and −1 are stable by 0.06 eV at most, which is within this method's error, so they may not all be stable. HSE06 often makes so wide a gap too narrow, by a few tenths of an eV or, in the widest, by over 2 eV, so levels may lie further from one edge or both than is given, and one just inside the true gap may be missed."]}, "run_times": {"this_property": ["Our DFT code, r²SCAN single point, 2 runs (14 atoms): 8 s (24 k-points) and 24 s (108 k-points) on 4 vCPUs.", "Our DFT code, r²SCAN single point with band energies, 3 runs (14 atoms, 24 k-points): from 9 s (bands at 6 k-points) to 20 s (bands at 50 k-points) on 4 vCPUs, summing to 45 s.", "Our DFT code, HSE06 single point with band energies (14 atoms, 24 k-points, bands at 2 k-points): 2.6 min on 16 vCPUs (Intel Xeon).", "Our DFT code, r²SCAN single point with band energies (14 atoms, 75 k-points, bands at 4 k-points): 24 s on 4 vCPUs (Intel Xeon).", "Our DFT code, r²SCAN DFPT Γ-point phonons, permittivity and Born charges with their ground state (14 atoms, 48 k-points, further k-points of its own for the field's response): 2.1 min on 16 vCPUs (Intel Xeon).", "pydefect, finite-size charge corrections, 19 runs: 2 to 3 s each on 4 vCPUs, summing to 40 s.", "Its runs, timed or not, include those on the perfect crystal, and the semilocal search for the defect's structures."]}}